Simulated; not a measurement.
{"formula": "ScPtP", "space_group": "Pnma", "property": "Bader charges", "method": {"name": "r²SCAN, with Bader's analysis of the density", "program": "our DFT code", "known_error": "In our tests on over 100 crystals, our DFT code's and VASP's mean charges of an element differed by 0.01 e in the median, and by about 0.3 e at most, in perchlorates, where our DFT code's match a calculation with all the electrons."}, "notes": ["A Bader charge is not an oxidation state: in a salt it's usually smaller, and in an alloy it also counts how the atoms share the space.", "Our own script averages the atoms' charges, and gives any maximum of the density on a bond between two like atoms of a non-metal or metalloid to those atoms.", "Electrons between the atoms, as in an electride, count as an atom's unless the density has a maximum there.", "The values leave out spin–orbit coupling."], "caution": "The crystal's structure or ground state is in some doubt; see the notes after the results.", "structure": {"cell": {"a": 6.675, "b": 3.829, "c": 7.412}, "sites": [["Sc", "4c", 0.032, 0.25, 0.1817], ["Pt", "4c", 0.1557, 0.25, 0.5596], ["P", "4c", 0.2424, 0.25, 0.8742]], "relaxed_in": "r²SCAN", "starting_structure": "a calculated one from the Materials Project"}, "values": {"mean_charges_e": {"Sc": 1.64, "Pt": -0.81, "P": -0.82}, "mean_basin_volumes_Å3": {"Sc": 10.2, "Pt": 20.0, "P": 17.2}}, "ground_state": {"method": "r²SCAN", "program": "our DFT code", "energy_above_hull_meV_per_atom": 0, "magnetic_order": "none"}, "notes_on_the_results": {"notes": ["The remaining notes are on the crystal's structure and ground state.", "Learned potentials relaxed some other structures of this formula and put them higher, and DFT didn't calculate them, so one may still be lower."]}, "run_times": {"this_property": ["Our DFT code, r²SCAN single point with Bader charges (12 atoms, 480 k-points): 12 s on 16 vCPUs (AMD EPYC)."]}}